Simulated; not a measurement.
{"formula": "TaVRu", "space_group": "P4/nmm", "property": "Bader charges", "method": {"name": "r²SCAN, with Bader's analysis of the density", "program": "our DFT code", "known_error": "In our tests on over 100 crystals, our DFT code's and VASP's mean charges of an element differed by 0.01 e in the median, and by about 0.3 e at most, in perchlorates, where our DFT code's match a calculation with all the electrons."}, "notes": ["A Bader charge is not an oxidation state: in a salt it's usually smaller, and in an alloy it also counts how the atoms share the space.", "Our own script averages the atoms' charges, and gives any maximum of the density on a bond between two like atoms of a non-metal or metalloid to those atoms.", "Electrons between the atoms, as in an electride, count as an atom's unless the density has a maximum there.", "The values leave out spin–orbit coupling."], "caution": "The crystal's structure or ground state is in some doubt; see the notes after the results.", "values": {"mean_charges_e": {"Ta": 0.65, "V": 0.61, "Ru": -1.26}, "mean_basin_volumes_Å3": {"Ta": 14.9, "V": 11.4, "Ru": 18.5}}, "structure": {"origin_choice": 2, "cell": {"a": 3.074, "c": 9.482}, "sites": [["Ta", "2c", 0.25, 0.25, 0.0971], ["V", "2c", 0.25, 0.25, 0.428], ["Ru", "2c", 0.25, 0.25, 0.736]], "relaxed_in": "r²SCAN", "starting_structure": "a calculated one from the Alexandria database"}, "ground_state": {"method": "r²SCAN", "program": "our DFT code", "energy_above_hull_meV_per_atom": 56, "magnetic_order": "ferromagnetic", "kind_of_order_is_decided_in_this_method": false}, "notes_on_the_results": {"notes": ["The remaining notes are on the crystal's structure and ground state.", "The magnetic order is undecided, since the lowest states are too close to rank with confidence. DFT often gives a metal weak moments that the real one lacks, so this one's may not be real."]}, "run_times": {"this_property": ["Our DFT code, r²SCAN single point with Bader charges (6 atoms, 1,024 k-points, spin-polarised): 1.9 min on 4 vCPUs (Intel Xeon)."]}}